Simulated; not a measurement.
{"formula": "Sr(N3)2", "space_group": "Fddd", "property": "permittivity and refractive index", "units": {}, "notes": ["The starting structure is a measured one from the Crystallography Open Database, with 14 atoms in the primitive cell.", "A method without structure_from relaxed the crystal itself. Its time sums all of its runs on this crystal, with any search of magnetic orders. A method with structure_from starts from that ground state, whose runs its time leaves out, and so does one with relaxed_again_from, which then relaxes the crystal by its own method. Runs on elements and free atoms, which many crystals share, are mostly left out too. Machines differ, so like runs' times can differ severalfold. K-points are counted before symmetry."], "notes_on_several_methods": [{"methods": ["B3LYP", "HSE06", "HSE06+D3", "HSEsol", "PBE0", "r²SCAN0", "r²SCANh"], "note": "The force constants come from a coarser k-mesh than usual, and are corrected by the change that r²SCAN shows between the two."}], "calculated": {"the local density approximation": [{"method": "LDA", "program": "our DFT code", "structure_from": "LDA", "calculation": "the dielectric response", "qualified_as": {"refractive index": "of the electrons alone, at long wavelengths", "birefringence": "of the electrons alone, at long wavelengths; in size"}, "values": {"static permittivity": 6.13, "electronic permittivity": 3.18, "refractive index": 1.78, "birefringence": 0.41}, "details": {"static permittivity": "a mean over directions, with 7.8 along a, 6.07 along b and 4.53 along c of the calculated Fddd cell", "electronic permittivity": "a mean over directions, with 3.84 along a, 3.29 along b and 2.4 along c of the calculated Fddd cell", "refractive index": "a mean over directions, with 1.96 along a, 1.81 along b and 1.55 along c of the calculated Fddd cell"}, "vCPU_hours": 0.23, "longest_run": "Our DFT code, LDA DFPT Γ-point phonons, permittivity and Born charges with their ground state (14 atoms, 45 k-points, 45-point k-mesh for the density and further k-points of its own for the field's response): 52 s on 16 vCPUs (Intel Xeon)"}], "GGAs": [{"method": "BLYP", "program": "our DFT code", "structure_from": "BLYP", "calculation": "the dielectric response", "qualified_as": {"refractive index": "of the electrons alone, at long wavelengths", "birefringence": "of the electrons alone, at long wavelengths; in size"}, "values": {"static permittivity": 7.02, "electronic permittivity": 2.8, "refractive index": 1.67, "birefringence": 0.379}, "details": {"static permittivity": "a mean over directions, with 8.86 along a, 6.94 along b and 5.27 along c of the calculated Fddd cell", "electronic permittivity": "a mean over directions, with 3.43 along a, 2.8 along b and 2.17 along c of the calculated Fddd cell", "refractive index": "a mean over directions, with 1.85 along a, 1.67 along b and 1.47 along c of the calculated Fddd cell"}, "vCPU_hours": 0.044, "longest_run": "Our DFT code, BLYP DFPT Γ-point phonons, permittivity and Born charges with their ground state (14 atoms, 45 k-points, 45-point k-mesh for the density and further k-points of its own for the field's response): 10 s on 16 vCPUs (AMD EPYC)"}, {"method": "PBE", "program": "our DFT code", "structure_from": "PBE", "calculation": "the dielectric response", "qualified_as": {"refractive index": "of the electrons alone, at long wavelengths", "birefringence": "of the electrons alone, at long wavelengths; in size"}, "values": {"static permittivity": 6.93, "electronic permittivity": 2.88, "refractive index": 1.7, "birefringence": 0.388}, "details": {"static permittivity": "a mean over directions, with 8.83 along a, 6.81 along b and 5.16 along c of the calculated Fddd cell", "electronic permittivity": "a mean over directions, with 3.53 along a, 2.9 along b and 2.22 along c of the calculated Fddd cell", "refractive index": "a mean over directions, with 1.88 along a, 1.7 along b and 1.49 along c of the calculated Fddd cell"}, "vCPU_hours": 0.17, "longest_run": "Our DFT code, PBE DFPT Γ-point phonons, permittivity and Born charges with their ground state (14 atoms, 45 k-points, 96-point k-mesh for the field's response in a reduced basis): 39 s on 16 vCPUs (AMD EPYC)"}, {"method": "PBEsol", "program": "our DFT code", "structure_from": "PBEsol", "calculation": "the dielectric response", "qualified_as": {"refractive index": "of the electrons alone, at long wavelengths", "birefringence": "of the electrons alone, at long wavelengths; in size"}, "values": {"static permittivity": 6.51, "electronic permittivity": 3.04, "refractive index": 1.74, "birefringence": 0.402}, "details": {"static permittivity": "a mean over directions, with 8.33 along a, 6.39 along b and 4.82 along c of the calculated Fddd cell", "electronic permittivity": "a mean over directions, with 3.7 along a, 3.1 along b and 2.31 along c of the calculated Fddd cell", "refractive index": "a mean over directions, with 1.92 along a, 1.76 along b and 1.52 along c of the calculated Fddd cell"}, "vCPU_hours": 0.058, "longest_run": "Our DFT code, PBEsol DFPT Γ-point phonons, permittivity and Born charges with their ground state (14 atoms, 45 k-points, 45-point k-mesh for the density and further k-points of its own for the field's response): 13 s on 16 vCPUs (Intel Xeon)"}, {"method": "revPBE", "program": "our DFT code", "structure_from": "revPBE", "calculation": "the dielectric response", "qualified_as": {"refractive index": "of the electrons alone, at long wavelengths", "birefringence": "of the electrons alone, at long wavelengths; in size"}, "values": {"static permittivity": 7.86, "electronic permittivity": 2.76, "refractive index": 1.66, "birefringence": 0.378}, "details": {"static permittivity": "a mean over directions, with 9.82 along a, 7.87 along b and 5.89 along c of the calculated Fddd cell", "electronic permittivity": "a mean over directions, with 3.39 along a, 2.74 along b and 2.14 along c of the calculated Fddd cell", "refractive index": "a mean over directions, with 1.84 along a, 1.66 along b and 1.46 along c of the calculated Fddd cell"}, "vCPU_hours": 0.058, "longest_run": "Our DFT code, revPBE DFPT Γ-point phonons, permittivity and Born charges with their ground state (14 atoms, 45 k-points, 45-point k-mesh for the density and further k-points of its own for the field's response): 13 s on 16 vCPUs (AMD EPYC)"}, {"method": "RPBE", "program": "our DFT code", "structure_from": "RPBE", "calculation": "the dielectric response", "qualified_as": {"refractive index": "of the electrons alone, at long wavelengths", "birefringence": "of the electrons alone, at long wavelengths; in size"}, "values": {"static permittivity": 8.14, "electronic permittivity": 2.73, "refractive index": 1.65, "birefringence": 0.375}, "details": {"static permittivity": "a mean over directions, with 10.1 along a, 8.22 along b and 6.1 along c of the calculated Fddd cell", "electronic permittivity": "a mean over directions, with 3.36 along a, 2.71 along b and 2.12 along c of the calculated Fddd cell", "refractive index": "a mean over directions, with 1.83 along a, 1.65 along b and 1.46 along c of the calculated Fddd cell"}, "vCPU_hours": 0.1, "longest_run": "Our DFT code, RPBE DFPT Γ-point phonons, permittivity and Born charges with their ground state (14 atoms, 45 k-points, 45-point k-mesh for the density and further k-points of its own for the field's response): 23 s on 16 vCPUs (Intel Xeon)"}], "GGAs with dispersion forces": [{"method": "PBE+D3", "program": "our DFT code", "structure_from": "PBE+D3", "calculation": "the dielectric response", "qualified_as": {"refractive index": "of the electrons alone, at long wavelengths", "birefringence": "of the electrons alone, at long wavelengths; in size"}, "values": {"static permittivity": 6.61, "electronic permittivity": 2.95, "refractive index": 1.72, "birefringence": 0.396}, "details": {"static permittivity": "a mean over directions, with 8.52 along a, 6.44 along b and 4.88 along c of the calculated Fddd cell", "electronic permittivity": "a mean over directions, with 3.6 along a, 3 along b and 2.25 along c of the calculated Fddd cell", "refractive index": "a mean over directions, with 1.9 along a, 1.73 along b and 1.5 along c of the calculated Fddd cell"}, "vCPU_hours": 0.15, "longest_run": "Our DFT code, PBE+D3 DFPT Γ-point phonons, permittivity and Born charges with their ground state (14 atoms, 45 k-points, 96-point k-mesh for the field's response in a reduced basis): 33 s on 16 vCPUs (AMD EPYC)"}, {"method": "revPBE+D3", "program": "our DFT code", "structure_from": "revPBE+D3", "calculation": "the dielectric response", "qualified_as": {"refractive index": "of the electrons alone, at long wavelengths", "birefringence": "of the electrons alone, at long wavelengths; in size"}, "values": {"static permittivity": 6.9, "electronic permittivity": 2.89, "refractive index": 1.7, "birefringence": 0.392}, "details": {"static permittivity": "a mean over directions, with 9 along a, 6.64 along b and 5.06 along c of the calculated Fddd cell", "electronic permittivity": "a mean over directions, with 3.53 along a, 2.92 along b and 2.21 along c of the calculated Fddd cell", "refractive index": "a mean over directions, with 1.88 along a, 1.71 along b and 1.49 along c of the calculated Fddd cell"}, "vCPU_hours": 0.2, "longest_run": "Our DFT code, revPBE+D3 DFPT Γ-point phonons, permittivity and Born charges with their ground state (14 atoms, 45 k-points, 45-point k-mesh for the density and further k-points of its own for the field's response): 46 s on 16 vCPUs (Intel Xeon)"}], "meta-GGAs": [{"method": "r²SCAN", "program": "our DFT code", "structure_from": "r²SCAN", "calculation": "the dielectric response", "qualified_as": {"refractive index": "of the electrons alone, at long wavelengths", "birefringence": "of the electrons alone, at long wavelengths; in size"}, "values": {"static permittivity": 6.14, "electronic permittivity": 2.84, "refractive index": 1.68, "birefringence": 0.362}, "details": {"static permittivity": "a mean over directions, with 7.77 along a, 6.08 along b and 4.57 along c of the calculated Fddd cell", "electronic permittivity": "a mean over directions, with 3.39 along a, 2.93 along b and 2.19 along c of the calculated Fddd cell", "refractive index": "a mean over directions, with 1.84 along a, 1.71 along b and 1.48 along c of the calculated Fddd cell"}, "vCPU_hours": 0.084, "longest_run": "Our DFT code, r²SCAN DFPT Γ-point phonons, permittivity and Born charges with their ground state (14 atoms, 45 k-points, 45-point k-mesh for the density and further k-points of its own for the field's response): 19 s on 16 vCPUs (Intel Xeon)"}, {"method": "r²SCAN", "program": "VASP 6.6.1", "structure_from": "r²SCAN", "calculation": "the dielectric response", "qualified_as": {"refractive index": "of the electrons alone, at long wavelengths", "birefringence": "of the electrons alone, at long wavelengths; in size"}, "notes": ["VASP calculated the response to a field from finite fields, and the vibrations at Γ from displacements in r²SCAN, for the crystal as our DFT code relaxed it."], "values": {"static permittivity": 6.15, "electronic permittivity": 2.83, "refractive index": 1.68, "birefringence": 0.358}, "details": {"static permittivity": "a mean over directions, with 7.76 along a, 6.09 along b and 4.6 along c of the calculated Fddd cell", "electronic permittivity": "a mean over directions, with 3.38 along a, 2.93 along b and 2.19 along c of the calculated Fddd cell", "refractive index": "a mean over directions, with 1.84 along a, 1.71 along b and 1.48 along c of the calculated Fddd cell"}}, {"method": "r²SCAN", "program": "our DFT code", "structure_from": "r²SCAN+rVV10", "calculation": "the dielectric response", "qualified_as": {"refractive index": "of the electrons alone, at long wavelengths", "birefringence": "of the electrons alone, at long wavelengths; in size"}, "values": {"electronic permittivity": 2.89, "refractive index": 1.7, "birefringence": 0.365}, "details": {"electronic permittivity": "a mean over directions, with 3.44 along a, 3 along b and 2.22 along c of the calculated Fddd cell", "refractive index": "a mean over directions, with 1.85 along a, 1.73 along b and 1.49 along c of the calculated Fddd cell"}, "vCPU_hours": 0.15, "longest_run": "Our DFT code, r²SCAN+rVV10 finite-difference Γ-point phonons with their ground state (14 atoms, 45 k-points): 27 s on 16 vCPUs (AMD EPYC)", "time_is_shared_with": ["r²SCAN+rVV10"]}, {"method": "r²SCAN", "program": "our DFT code", "structure_from": "r²SCAN+D4", "calculation": "the dielectric response", "qualified_as": {"refractive index": "of the electrons alone, at long wavelengths", "birefringence": "of the electrons alone, at long wavelengths; in size"}, "values": {"electronic permittivity": 2.84, "refractive index": 1.68, "birefringence": 0.362}, "details": {"electronic permittivity": "a mean over directions, with 3.39 along a, 2.93 along b and 2.19 along c of the calculated Fddd cell", "refractive index": "a mean over directions, with 1.84 along a, 1.71 along b and 1.48 along c of the calculated Fddd cell"}, "vCPU_hours": 0.16, "longest_run": "Our DFT code, r²SCAN+D4 finite-difference Γ-point phonons with their ground state (14 atoms, 45 k-points): 31 s on 16 vCPUs (Intel Xeon)", "time_is_shared_with": ["r²SCAN+D4"]}, {"method": "r²SCAN+D3", "program": "our DFT code", "structure_from": "r²SCAN+D3", "calculation": "the dielectric response", "qualified_as": {"refractive index": "of the electrons alone, at long wavelengths", "birefringence": "of the electrons alone, at long wavelengths; in size"}, "values": {"static permittivity": 6.06, "electronic permittivity": 2.87, "refractive index": 1.69, "birefringence": 0.365}, "details": {"static permittivity": "a mean over directions, with 7.71 along a, 5.98 along b and 4.5 along c of the calculated Fddd cell", "electronic permittivity": "a mean over directions, with 3.42 along a, 2.97 along b and 2.21 along c of the calculated Fddd cell", "refractive index": "a mean over directions, with 1.85 along a, 1.72 along b and 1.49 along c of the calculated Fddd cell"}, "vCPU_hours": 0.049, "longest_run": "Our DFT code, r²SCAN+D3 DFPT Γ-point phonons, permittivity and Born charges with their ground state (14 atoms, 45 k-points, 45-point k-mesh for the density and further k-points of its own for the field's response): 11 s on 16 vCPUs (AMD EPYC)"}, {"method": "r²SCAN+D4", "program": "our DFT code", "structure_from": "r²SCAN+D4", "calculation": "the dielectric response", "values": {"static permittivity": 6.19}, "details": {"static permittivity": "a mean over directions, with 7.86 along a, 6.1 along b and 4.6 along c of the calculated Fddd cell"}, "vCPU_hours": 0.16, "longest_run": "Our DFT code, r²SCAN+D4 finite-difference Γ-point phonons with their ground state (14 atoms, 45 k-points): 31 s on 16 vCPUs (Intel Xeon)", "time_is_shared_with": ["r²SCAN"]}, {"method": "r²SCAN+rVV10", "program": "our DFT code", "structure_from": "r²SCAN+rVV10", "calculation": "the dielectric response", "values": {"static permittivity": 6.01}, "details": {"static permittivity": "a mean over directions, with 7.65 along a, 5.93 along b and 4.45 along c of the calculated Fddd cell"}, "vCPU_hours": 0.15, "longest_run": "Our DFT code, r²SCAN+rVV10 finite-difference Γ-point phonons with their ground state (14 atoms, 45 k-points): 27 s on 16 vCPUs (AMD EPYC)", "time_is_shared_with": ["r²SCAN"]}], "hybrid functionals": [{"method": "B3LYP", "program": "our DFT code", "structure_from": "B3LYP", "calculation": "the dielectric response", "qualified_as": {"refractive index": "of the electrons alone, at long wavelengths", "birefringence": "of the electrons alone, at long wavelengths; in size"}, "values": {"static permittivity": 6.62, "electronic permittivity": 2.7, "refractive index": 1.64, "birefringence": 0.353}, "details": {"static permittivity": "a mean over directions, with 8.41 along a, 6.55 along b and 4.9 along c of the calculated Fddd cell", "electronic permittivity": "a mean over directions, with 3.25 along a, 2.74 along b and 2.1 along c of the calculated Fddd cell", "refractive index": "a mean over directions, with 1.8 along a, 1.66 along b and 1.45 along c of the calculated Fddd cell"}, "vCPU_hours": 3.0, "longest_run": "Our DFT code, B3LYP DFPT Γ-point phonons with their ground state (14 atoms, 3×3×3 k-mesh): 5.9 min on 16 vCPUs (AMD EPYC)"}, {"method": "HSE06", "program": "our DFT code", "structure_from": "HSE06", "calculation": "the dielectric response", "qualified_as": {"refractive index": "of the electrons alone, at long wavelengths", "birefringence": "of the electrons alone, at long wavelengths; in size"}, "values": {"static permittivity": 6.64, "electronic permittivity": 2.75, "refractive index": 1.66, "birefringence": 0.359}, "details": {"static permittivity": "a mean over directions, with 8.5 along a, 6.56 along b and 4.85 along c of the calculated Fddd cell", "electronic permittivity": "a mean over directions, with 3.31 along a, 2.81 along b and 2.13 along c of the calculated Fddd cell", "refractive index": "a mean over directions, with 1.82 along a, 1.68 along b and 1.46 along c of the calculated Fddd cell"}, "vCPU_hours": 7.4, "longest_run": "Our DFT code, HSE06 DFPT permittivity and Born charges with their ground state (14 atoms, 3×3×3 k-mesh, 4×4×4 k-mesh for the field's response in a reduced basis, 2×2×2 k-mesh for the exact exchange in that response): 21 min on 16 vCPUs (Intel Xeon)"}, {"method": "HSE06+D3", "program": "our DFT code", "structure_from": "HSE06+D3", "calculation": "the dielectric response", "qualified_as": {"refractive index": "of the electrons alone, at long wavelengths", "birefringence": "of the electrons alone, at long wavelengths; in size"}, "values": {"static permittivity": 6.31, "electronic permittivity": 2.81, "refractive index": 1.68, "birefringence": 0.366}, "details": {"static permittivity": "a mean over directions, with 8.13 along a, 6.2 along b and 4.59 along c of the calculated Fddd cell", "electronic permittivity": "a mean over directions, with 3.38 along a, 2.9 along b and 2.17 along c of the calculated Fddd cell", "refractive index": "a mean over directions, with 1.84 along a, 1.7 along b and 1.47 along c of the calculated Fddd cell"}, "vCPU_hours": 5.6, "longest_run": "Our DFT code, HSE06 DFPT permittivity and Born charges with their ground state (14 atoms, 3×3×3 k-mesh, 4×4×4 k-mesh for the field's response in a reduced basis, 2×2×2 k-mesh for the exact exchange in that response): 19 min on 16 vCPUs (Intel Xeon)"}, {"method": "HSEsol", "program": "our DFT code", "structure_from": "HSEsol", "calculation": "the dielectric response", "qualified_as": {"refractive index": "of the electrons alone, at long wavelengths", "birefringence": "of the electrons alone, at long wavelengths; in size"}, "values": {"static permittivity": 6.27, "electronic permittivity": 2.85, "refractive index": 1.69, "birefringence": 0.369}, "details": {"static permittivity": "a mean over directions, with 8.01 along a, 6.22 along b and 4.58 along c of the calculated Fddd cell", "electronic permittivity": "a mean over directions, with 3.42 along a, 2.94 along b and 2.19 along c of the calculated Fddd cell", "refractive index": "a mean over directions, with 1.85 along a, 1.71 along b and 1.48 along c of the calculated Fddd cell"}, "vCPU_hours": 5.3, "longest_run": "Our DFT code, HSEsol DFPT permittivity and Born charges with their ground state (14 atoms, 3×3×3 k-mesh, 4×4×4 k-mesh for the field's response in a reduced basis, 2×2×2 k-mesh for the exact exchange in that response): 13 min on 16 vCPUs (AMD EPYC)"}, {"method": "PBE0", "program": "our DFT code", "structure_from": "PBE0", "calculation": "the dielectric response", "qualified_as": {"refractive index": "of the electrons alone, at long wavelengths", "birefringence": "of the electrons alone, at long wavelengths; in size"}, "values": {"static permittivity": 6.58, "electronic permittivity": 2.74, "refractive index": 1.66, "birefringence": 0.355}, "details": {"static permittivity": "a mean over directions, with 8.42 along a, 6.5 along b and 4.82 along c of the calculated Fddd cell", "electronic permittivity": "a mean over directions, with 3.29 along a, 2.81 along b and 2.13 along c of the calculated Fddd cell", "refractive index": "a mean over directions, with 1.81 along a, 1.68 along b and 1.46 along c of the calculated Fddd cell"}, "vCPU_hours": 2.7, "longest_run": "Our DFT code, PBE0 DFPT Γ-point phonons with their ground state (14 atoms, 3×3×3 k-mesh): 5.8 min on 16 vCPUs (AMD EPYC)"}, {"method": "r²SCAN0", "program": "our DFT code", "structure_from": "r²SCAN0", "calculation": "the dielectric response", "qualified_as": {"refractive index": "of the electrons alone, at long wavelengths", "birefringence": "of the electrons alone, at long wavelengths; in size"}, "values": {"static permittivity": 6.05, "electronic permittivity": 2.73, "refractive index": 1.65, "birefringence": 0.341}, "details": {"static permittivity": "a mean over directions, with 7.67 along a, 6.03 along b and 4.45 along c of the calculated Fddd cell", "electronic permittivity": "a mean over directions, with 3.23 along a, 2.84 along b and 2.12 along c of the calculated Fddd cell", "refractive index": "a mean over directions, with 1.8 along a, 1.69 along b and 1.46 along c of the calculated Fddd cell"}, "vCPU_hours": 4.1, "longest_run": "Our DFT code, r²SCAN0 DFPT Γ-point phonons with their ground state (14 atoms, 3×3×3 k-mesh): 9.7 min on 16 vCPUs (AMD EPYC)"}, {"method": "r²SCANh", "program": "our DFT code", "structure_from": "r²SCANh", "calculation": "the dielectric response", "qualified_as": {"refractive index": "of the electrons alone, at long wavelengths", "birefringence": "of the electrons alone, at long wavelengths; in size"}, "values": {"static permittivity": 6.1, "electronic permittivity": 2.78, "refractive index": 1.67, "birefringence": 0.35}, "details": {"static permittivity": "a mean over directions, with 7.71 along a, 6.07 along b and 4.53 along c of the calculated Fddd cell", "electronic permittivity": "a mean over directions, with 3.31 along a, 2.89 along b and 2.16 along c of the calculated Fddd cell", "refractive index": "a mean over directions, with 1.82 along a, 1.7 along b and 1.47 along c of the calculated Fddd cell"}, "vCPU_hours": 5.2, "longest_run": "Our DFT code, r²SCANh DFPT Γ-point phonons with their ground state (14 atoms, 3×3×3 k-mesh): 15 min on 16 vCPUs (Intel Xeon)"}]}}